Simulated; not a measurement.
{"formula": "Y5Ir4Au", "space_group": "P4/mmm", "property": "Mössbauer parameters", "of": {"nucleus": "193Ir"}, "method": {"name": "r²SCAN", "program": "dft", "known_error": "These runs use the DFT code's usual PAW data, as the ground state did."}, "notes": ["The hyperfine field rests on the calculated magnetic order, leaves out its orbital and dipolar parts, which can be as large, and isn't given as a value. It has hardly been tested at this nucleus, and may be several times off.", "Spin–orbit coupling is left out, which can move the gradients at and beside Ir and Au. In our tests it moved some heavy elements' by next to nothing, and Bi's in Bi₂Se₃ by over half.", "The gradients are those of the magnetic state, whose order, uneven filling of the orbitals or slight distortion can give a site a gradient or an asymmetry that the structure's symmetry forbids."], "caution": "Some of these results are doubtful; see the notes after them.", "structure": {"cell": {"a": 3.411, "c": 17.678}, "sites": [["Y", "1a", 0, 0, 0], ["Y", "2g", 0, 0, 0.1943], ["Y", "2g", 0, 0, 0.389], ["Ir", "2h", 0.5, 0.5, 0.0976], ["Ir", "2h", 0.5, 0.5, 0.2941], ["Au", "1d", 0.5, 0.5, 0.5]], "relaxed_in": "r²SCAN", "starting_structure": "a calculated one from the Alexandria database"}, "values": {"sites": {"Ir1": {"isomer_shift_mm_per_s": 1.44, "quadrupole_splitting_mm_per_s": 0.06, "Vzz_1e21_V_per_m2": 0.41, "asymmetry": 0, "Vzz_axis": "along c", "contact_hyperfine_field_T": null}, "Ir2": {"isomer_shift_mm_per_s": 1.51, "quadrupole_splitting_mm_per_s": 0.07, "contact_hyperfine_field_T": null}}, "mean_isomer_shift_mm_per_s": 1.47}, "ground_state": {"method": "r²SCAN", "program": "dft", "energy_above_hull_meV_per_atom": 0, "magnetic_order": "antiferromagnetic", "kind_of_order_is_decided_in_this_method": false}, "notes_on_the_results": {"notes": ["The parameters are for atoms at rest. Velocities are for the γ ray of 73 keV. The splitting has the sign of eQVzz, for the ground level's tabulated quadrupole moment Q of +751 mb (Stone, IAEA, INDC(NDS)-0833, 2021). A site's number counts its element's sites in the structure's order.", "At Ir1, a coarser mesh of k-points changes the quadrupole splitting by 0.01 mm/s.", "At Ir1 the calculation gives a contact hyperfine field of size 57.7 T.", "At Ir2, a coarser mesh of k-points changes the quadrupole splitting by 0.03 mm/s.", "So its gradient, in 10²¹ V/m², isn't given as a value: Vzz = +0.46 along c and η = 0.", "At Ir2 the calculation gives a contact hyperfine field of size 61.4 T.", "By Löwdin's projections in the DFT code, Ir1's d orbitals hold 8.15 electrons, and dxy + dx²−y² − (dxz + dyz)/2 − dz² is −0.03, with z along the axis of Vzz; Ir2's d orbitals hold 8.14 electrons, and dxy + dx²−y² − (dxz + dyz)/2 − dz² is −0.06, with z along the axis of Vzz. These counts move charge from anions to cations, so they compare only between sites with like neighbours, and to about 0.03 electron. A positive imbalance makes Vzz more positive, but uneven p orbitals, which aren't counted, often outweigh it.", "The isomer shift is against Ir metal, from the density at the nucleus by a straight line that is fitted to the measured shifts of 7 sites. So few sites make the known error itself unsure, and five of them are complex ions, which we calculated in salts of our own choice.", "The remaining notes are on the crystal's structure and ground state.", "The magnetic order is undecided, since the lowest states are too close to rank with confidence. DFT often gives a metal weak moments that the real one lacks, so this one's may not be real."]}, "run_times": {"this_property": ["r²SCAN single point with electric field gradients (10 atoms, 1,944 k-points, spin-polarised): 3.2 min on 16 vCPUs (Intel Xeon).", "r²SCAN single point with electric field gradients on a coarser k-mesh as a check (10 atoms, 900 k-points, spin-polarised): 4.2 min on 4 vCPUs (Intel Xeon).", "r²SCAN single point (10 atoms, 400 k-points, spin-polarised): 5.6 min on 4 vCPUs (Intel Xeon).", "Together these used 90 vCPU-minutes."]}}